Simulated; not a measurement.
{"formula": "Ti3GeN2", "space_group": "P6_3/mmc", "property": "optical response and colour of a metal", "method": {"name": "r²SCAN", "program": "dft", "known_error": "In our tests on 21 metals, its reflectance near 633 nm missed the measured one by 4 percentage points in the median, but by 19 to 28 in copper, TiN and AuAl₂, and in an earlier test by 38 in VN."}, "notes": ["The spectrum is that of independent particles, without local fields or spin–orbit coupling. The free electrons' damping isn't calculated, but taken as 0.1 eV. The transitions between bands are smeared by 0.1 eV, and their lifetimes, which would smooth peaks and dips, are left out.", "A reflectance is a flat surface's at normal incidence, and the colour is that of its mirror reflection in daylight. They and ε are means over polarisations. The film is free-standing and has that mean ε, and the sunlight is AM1.5G. The sphere is far smaller than the wavelength, and a value for a range is a mean over photon energy.", "The lowest plasmon is taken as the first energy at which ε₁ rises through zero with an ε₂ under 2, or under 5 if that zero is sharp. The strongest peak of energy loss can lie far higher. Over 8 eV ε₁ often grazes zero, so the plasmon can be many eV wide, and another zero could have counted. Its energy hasn't been tested against measurement."], "values": {"unscreened_plasma_energy_of_free_electrons_eV": 3.63, "least_unscreened_plasma_energy_over_polarisations_eV": 3.47, "polarisation_of_plasmon_and_onset": "none, as they are those of the mean ε", "lowest_plasmon_eV": 16.03, "interband_onset_eV": null, "reflectance_percent": {"450 nm": 51, "550 nm": 64, "633 nm": 69, "650 nm": 70}, "permittivity_at_633_nm": {"ε1": -13, "ε2": 19}, "interband_ε2": {"0.5 eV": 67, "0.75 eV": 61, "1 eV": 52, "1.25 eV": 60, "1.5 eV": 50, "2 eV": 18, "3 eV": 9.2, "5 eV": 8.0}, "plasmonic_quality_−ε1/ε2_at_633_nm": 0.69, "colour_CIELAB": {"L*": 84, "a*": -1, "b*": 11, "C*": 11}, "sunlight_absorbed_by_an_opaque_piece_percent": 34, "daylight_through_a_10_nm_film_percent": 25, "width_of_hyperbolic_range_eV": 0.0, "absorption_of_a_small_sphere_in_water_um2_per_um3": {"400 to 700 nm": 20, "700 to 1350 nm": 2.8}, "mean_interband_ε2_from_800_to_2500_nm": 58}, "structure": {"cell": {"a": 2.997, "c": 17.894}, "sites": [["Ti", "2a", 0, 0, 0], ["Ti", "4f", "1/3", "2/3", 0.1341], ["Ge", "2b", 0, 0, 0.25], ["N", "4f", "1/3", "2/3", 0.5685]], "relaxed_in": "r²SCAN", "starting_structure": "a calculated one from the Open Quantum Materials Database"}, "ground_state": {"method": "r²SCAN", "program": "dft", "energy_above_hull_meV_per_atom": 22, "magnetic_order": "none"}, "notes_on_the_results": {"notes": ["The free electrons' plasma energy is 3.63 eV (3.7 across c and 3.5 along c). The mean ε₁ first rises through zero at 0.46 eV, but with an ε₂ of 78 that is too damped to count as a plasmon. The lowest zero that is sharp, or has little loss, is the plasmon at 16.03 eV.", "Up to 8 eV, the mean ε₂ of the transitions between bands has a local peak of 11 at 5.6 eV. It is already over 1 at 0.3 eV, the lowest energy that is looked at, so no onset is given. A clear window, in which it stays under 1 just above the plasmon, is looked for only where the plasmon lies under 5 eV.", "Between 0.5 and 5 eV, a small sphere of it in water absorbs with its most prominent peak at 3.63 eV, where its cross-section for each volume is 49 μm² per μm³ and ε is −0.94 + 6.8i for the polarisation that absorbs most. The sphere's plasmon needs ε₁ near −3.5 and a small ε₂.", "From 0.72 eV to 1.34 eV, ε₁ is negative for one polarisation and positive for another, and that is the widest of several such stretches. But to count as hyperbolic it has to be larger in size than ε₂ in both, and no such range is 0.05 eV wide. Within that stretch it comes nearest at 1.19 eV, where ε is 20 + 63i across c and −15 + 47i along c."]}, "run_times": {"this_property": ["r²SCAN single point with independent-particle optics (12 atoms, 675 k-points, 76 empty bands): 38 min on 4 vCPUs (AMD EPYC)."]}}